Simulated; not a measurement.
{"formula": "PdSb2", "space_group": "Pa-3", "property": "electric field gradients and quadrupole couplings", "method": {"name": "r²SCAN", "program": "our DFT code", "known_error": "In our tests on 74 crystals, 83 quadrupole couplings of various elements lay typically 10% from the measured ones, and within 25% four times in five, though small ones can be far off."}, "notes": ["The gradients are for atoms at rest. Vzz is the tensor's principal value of largest size. A coupling is the size of eQVzz/h, for the isotope's tabulated quadrupole moment Q (Stone, IAEA, INDC(NDS)-0833, 2021).", "Spin–orbit coupling is left out, which can move the gradients at and beside Sb. In our tests it moved some heavy elements' by next to nothing, and Bi's in Bi₂Se₃ by over half.", "The gradient at Pd is what is left of large parts that cancel. In our repeats of gradients over 0.3 × 10²¹ V/m² that passed our other checks, our DFT code's and VASP's sizes differed by over a quarter at 3 of 36 sites of Pd and 12 of 55 of Pt."], "caution": "Some of these results are doubtful; see the notes after them.", "values": {"sites": {"Pd": {"Vzz_1e21_V_per_m2": -2.24, "asymmetry": 0.0, "isotope": "105Pd", "quadrupole_coupling_size_MHz": 35.7, "highest_NQR_line_MHz": 10.7}, "Sb": {"Vzz_1e21_V_per_m2": 4.93, "asymmetry": 0.0, "Vzz_axis": "along ⟨111⟩ (towards a neighbouring Sb)", "isotope": "121Sb", "quadrupole_coupling_size_MHz": 64.8, "highest_NQR_line_MHz": 19.4}}}, "structure": {"cell": {"a": 6.525}, "sites": [["Pd", "4a", 0, 0, 0], ["Sb", "8c", 0.3741, 0.3741, 0.3741]], "relaxed_in": "r²SCAN", "starting_structure": "a measured one from the Crystallography Open Database"}, "ground_state": {"method": "r²SCAN", "program": "our DFT code", "energy_above_hull_meV_per_atom": 0, "magnetic_order": "none"}, "notes_on_the_results": {"notes": ["Among the atoms of Sb, Vzz lies along 4 different directions.", "By Löwdin's projections, Sb's p orbital along the axis of Vzz holds 1.00 electrons, and the two across it 1.13 each on average. These counts move charge from anions to cations, so they compare only between sites with like neighbours, and to about 0.03 electron. In our tests an imbalance of under 0.2 electron followed the gradient poorly.", "At Pd, a coarser mesh of k-points may change the gradient by up to a quarter, or by 0.04 × 10²¹ V/m² where it is small."]}, "run_times": {"this_property": ["Our DFT code, r²SCAN single point with electric field gradients, 2 runs (12 atoms): 17 s (432 k-points) and 23 s (686 k-points) on 4 vCPUs (AMD EPYC).", "Our DFT code, r²SCAN single point (12 atoms, 432 k-points): 27 s on 4 vCPUs (AMD EPYC).", "Together these used 4.5 vCPU-minutes."]}}